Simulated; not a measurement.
{"material": "amorphous SiO₂/largely crystalline HfO₂ with an oxide layer of 50% La and 50% Th", "family": "dipole layers between amorphous silica and largely crystalline hafnia", "design": {"dopant": "Th", "codopant": "La", "share": 50}, "added_cations_1e14_per_cm2": {"La": 3.63, "Th": 3.63}, "method": "Learned potentials made this structure. NEP89 quenched the two films, and PET-MAD relaxed them, and then, with every mass set to 25 u, melted the middle of the stack at 5000 K, held it at 3200 K for 4.5 ps, cooled it to 1400 K in 9 ps and then to 100 K, and relaxed it. r²SCAN at 500 eV (PAW, Γ point, dipole correction) then relaxed it for up to 12 steps, towards 0.12 eV/Å. Atoms tagged 0 stayed where the potentials put them, and those tagged 2 moved as one body. The undoped stacks' and crystalline oxides' values were calculated beforehand in the DFT code, with the same PAW files. A threshold shift is the vacuum step of a blank, which is the same stack with a layer of HfO₂, less this stack's.", "check_against_measurements": "This method missed its check: for six elements, differences between mean shifts were 0.32 V off, where 0.25 was allowed and predicting no change gives 0.44. That supports a large change's direction, and not its size. The other quantities are unchecked. No measured shift was compared for Th.", "limits": "There is no silicon channel, gate metal or fixed charge, and the layer was put at the interface by hand. The potentials have no explicit long-range electrostatics. PET-MAD's energies favour large dipoles more than r²SCAN's do, so it probably exaggerates differences between layers. The slab's free faces can set its gap. The melt's height is fixed by an assumed volume for each oxide, which the added thickness mostly repeats.", "note": "This is one small glass. Its step scatters from glass to glass by 0.6 to 1.2 V, depending on the layer, so only the mean of many is a prediction. A state's shares are as the DFT code divides it among the atoms, and another division would give other shares.", "zero_of_the_shifts": "The blank only adds HfO₂ to HfO₂, which should shift nothing, yet its vacuum step lies 0.26 ± 0.05 V from that of the stack with no layer, for an unknown cause. So the zero of these shifts is unsure by about that much, and those from the blank were mostly more negative than the measured ones.", "threshold_shift_of_all_cells_V": {"mean": -0.472, "standard_error": 0.069, "cells": 128, "mean_from_the_stack_with_no_layer": -0.207}, "r2SCAN": {"vacuum_step_hafnia_less_silica_eV": -0.536, "slab_gap_eV": 3.839, "highest_filled_state_shares": {"O": 0.95, "Si": 0.0, "Hf": 0.03, "Th": 0.01, "La": 0.01}, "lowest_empty_state_shares": {"O": 0.48, "Si": 0.04, "Hf": 0.06, "Th": 0.03, "La": 0.38}, "threshold_shift_V": -1.166, "largest_force_left_eV_per_angstrom": 0.084, "dopants": {"La": {"effective_coordination_number": 4.78, "oxygen_bond_angstrom": 2.366, "share_of_its_oxygens_on_Si": 0.47, "share_of_its_oxygens_on_Hf": 0.63}, "Th": {"effective_coordination_number": 5.96, "oxygen_bond_angstrom": 2.345, "share_of_its_oxygens_on_Si": 0.26, "share_of_its_oxygens_on_Hf": 0.83}}, "Si_O_Si_bridges": 39, "oxygens_on_one_Si": 18, "O_O_bonds": 0}, "structure_from_the_learned_potentials": {"cell_angstrom": [10.5, 10.5, 30.0], "elements": "O O O O O Si Si Si Si O Si Si O O O O O O O O Si Si O O Si Si O O O O Si O O Si Si O O Si O O Si Si Si Si O Si O O O O O O Si Si O O O Si O O O O O Si O O O O O Si O O Hf O Hf Hf Hf Hf O O O O O O O O O O O Hf O O O O O O O O O O O O O O Hf Hf Hf O O O O O Hf Hf Hf O O O O O Hf Hf Hf Hf Hf Hf O Hf O Hf Hf O O O O O Hf Hf O O Hf O O O O Th O Th O Th La O O La O O O La O O Th La O O O O", "tags": "0110100111100100111001010110001111000011111110111000011100000000001110012211112111212112212221211212122112122121212112121221222211221111212221121111111111111111111111", "positions_angstrom": [[1.5, 6.109, 8.796], [10.287, 2.194, 11.304], [1.249, 10.388, 11.652], [9.453, 1.032, 5.469], [2.798, 8.495, 15.869], [4.208, 8.184, 6.474], [9.647, 2.476, 6.264], [7.992, 6.078, 13.494], [4.2, 0.133, 18.919], [3.46, 9.473, 10.503], [7.708, 4.191, 9.786], [3.072, 6.487, 8.662], [7.533, 4.379, 8.165], [9.398, 6.272, 12.692], [8.498, 3.562, 5.85], [2.8, 2.696, 7.788], [2.039, 1.584, 9.932], [1.124, 5.484, 11.529], [6.115, 0.882, 14.205], [9.347, 2.106, 7.827], [7.524, 4.675, 6.579], [10.023, 5.823, 11.256], [7.769, 8.031, 7.908], [5.483, 0.108, 11.53], [6.704, 9.218, 7.937], [0.429, 7.333, 9.033], [8.237, 6.658, 14.966], [3.265, 4.152, 5.704], [8.193, 6.123, 6.194], [9.105, 8.671, 5.668], [2.538, 6.337, 11.57], [0.514, 0.49, 14.789], [9.07, 0.411, 9.986], [9.578, 0.705, 15.419], [9.963, 10.041, 5.98], [0.976, 9.902, 5.461], [5.645, 8.907, 6.752], [2.952, 1.328, 8.653], [8.429, 10.065, 15.133], [7.267, 1.468, 18.02], [7.556, 7.269, 16.326], [1.947, 9.135, 10.902], [8.792, 1.635, 11.043], [1.269, 1.543, 11.362], [9.948, 7.104, 10.286], [2.338, 2.895, 6.231], [8.098, 1.236, 12.44], [3.492, 6.449, 10.244], [0.545, 6.441, 16.483], [3.351, 7.867, 7.827], [0.69, 3.065, 6.099], [9.98, 10.101, 7.602], [4.397, 5.188, 6.342], [4.881, 10.167, 10.106], [5.891, 9.138, 9.356], [4.004, 6.127, 15.906], [5.934, 4.643, 6.139], [2.359, 10.478, 6.076], [3.961, 5.355, 7.91], [3.424, 9.337, 5.654], [2.252, 0.192, 7.708], [2.692, 1.472, 5.481], [4.458, 0.77, 8.916], [8.807, 7.499, 6.801], [10.143, 7.243, 7.664], [4.354, 6.725, 5.727], [1.226, 8.659, 9.524], [9.095, 4.762, 10.466], [7.8, 2.629, 10.215], [9.003, 0.622, 8.384], [7.481, 0.161, 7.954], [6.67, 6.82, 12.855], [3.945, 5.0, 24.11], [5.095, 3.249, 24.535], [2.113, 8.578, 20.261], [2.541, 5.351, 19.682], [7.443, 3.466, 17.374], [5.59, 5.112, 12.273], [10.345, 3.259, 24.539], [1.352, 10.331, 20.934], [9.262, 7.203, 19.849], [6.727, 10.164, 20.987], [2.653, 3.257, 24.486], [0.388, 5.284, 18.915], [5.416, 5.0, 22.721], [7.721, 4.749, 19.066], [5.575, 3.838, 18.177], [5.415, 8.502, 22.719], [10.342, 10.258, 24.534], [0.691, 4.215, 17.018], [7.9, 10.256, 24.485], [7.942, 8.506, 22.527], [5.416, 1.503, 22.716], [5.322, 3.32, 13.012], [2.65, 10.254, 24.482], [4.384, 6.231, 19.339], [3.595, 5.794, 12.679], [2.694, 1.509, 22.527], [1.459, 3.164, 20.744], [2.693, 8.507, 22.522], [2.566, 4.318, 18.018], [5.092, 10.252, 24.532], [5.09, 6.75, 24.534], [0.845, 2.266, 17.498], [0.073, 7.316, 18.221], [1.281, 10.258, 23.009], [7.239, 1.406, 20.145], [7.944, 5.004, 22.529], [10.341, 6.755, 24.535], [1.841, 4.463, 15.364], [7.899, 6.759, 24.485], [6.574, 6.275, 17.09], [6.534, 3.253, 23.009], [3.221, 2.188, 20.61], [1.284, 3.259, 23.011], [6.589, 8.76, 18.618], [6.691, 6.661, 20.846], [7.945, 1.508, 22.528], [3.916, 9.203, 19.671], [7.902, 3.256, 24.486], [5.806, 4.884, 19.877], [3.943, 8.502, 24.107], [9.193, 8.505, 24.113], [7.776, 9.945, 17.345], [6.53, 6.752, 23.01], [9.196, 5.005, 24.113], [2.649, 6.757, 24.478], [3.948, 1.502, 24.11], [8.633, 10.176, 19.361], [7.182, 2.559, 14.021], [6.532, 10.254, 23.009], [0.165, 8.507, 22.722], [6.602, 3.215, 20.916], [0.776, 9.169, 18.728], [1.471, 6.75, 20.928], [4.004, 3.94, 20.428], [9.197, 1.508, 24.114], [7.641, 8.405, 20.298], [0.166, 1.511, 22.723], [2.694, 5.002, 22.525], [1.279, 6.756, 23.006], [2.762, 1.016, 18.958], [3.461, 1.729, 15.34], [0.165, 5.006, 22.721], [7.515, 4.541, 13.263], [9.308, 4.798, 20.458], [9.65, 0.351, 17.062], [4.626, 7.741, 17.468], [9.078, 2.45, 20.007], [0.124, 0.977, 19.199], [2.158, 0.289, 16.366], [6.403, 4.84, 10.52], [9.213, 4.184, 16.932], [3.975, 1.381, 13.175], [2.144, 2.323, 12.408], [6.444, 3.425, 15.659], [2.028, 7.862, 11.973], [7.08, 9.663, 13.316], [2.227, 7.193, 18.594], [4.507, 10.228, 17.41], [2.139, 6.629, 14.941], [4.095, 3.764, 16.309], [8.805, 2.11, 15.123], [5.039, 1.217, 19.793], [8.791, 8.002, 17.18], [6.581, 8.584, 15.992]]}, "structure_after_r2SCAN": {"cell_angstrom": [10.5, 10.5, 30.0], "elements": "O O O O O Si Si Si Si O Si Si O O O O O O O O Si Si O O Si Si O O O O Si O O Si Si O O Si O O Si Si Si Si O Si O O O O O O Si Si O O O Si O O O O O Si O O O O O Si O O Hf O Hf Hf Hf Hf O O O O O O O O O O O Hf O O O O O O O O O O O O O O Hf Hf Hf O O O O O Hf Hf Hf O O O O O Hf Hf Hf Hf Hf Hf O Hf O Hf Hf O O O O O Hf Hf O O Hf O O O O Th O Th O Th La O O La O O O La O O Th La O O O O", "tags": "0110100111100100111001010110001111000011111110111000011100000000001110012211112111212112212221211212122112122121212112121221222211221111212221121111111111111111111111", "positions_angstrom": [[1.5, 6.109, 8.796], [10.305, 2.19, 11.272], [1.23, 10.367, 11.636], [9.453, 1.032, 5.469], [2.949, 8.475, 15.879], [4.208, 8.184, 6.474], [9.647, 2.476, 6.264], [8.122, 6.074, 13.501], [4.338, 0.118, 18.877], [3.462, 9.46, 10.486], [7.756, 4.196, 9.782], [3.072, 6.487, 8.662], [7.533, 4.379, 8.165], [9.524, 6.202, 12.686], [8.498, 3.562, 5.85], [2.8, 2.696, 7.788], [2.056, 1.568, 9.94], [1.213, 5.454, 11.477], [6.188, 0.918, 14.222], [9.347, 2.106, 7.827], [7.524, 4.675, 6.579], [10.106, 5.783, 11.231], [7.769, 8.031, 7.908], [5.485, 0.099, 11.517], [6.704, 9.218, 7.937], [0.433, 7.338, 9.032], [8.399, 6.634, 14.966], [3.265, 4.152, 5.704], [8.193, 6.123, 6.194], [9.105, 8.671, 5.668], [2.605, 6.335, 11.555], [0.643, 0.354, 14.747], [9.078, 0.396, 9.975], [9.713, 0.648, 15.366], [9.963, 10.041, 5.98], [0.976, 9.902, 5.461], [5.645, 8.907, 6.752], [2.952, 1.328, 8.653], [8.535, 10.033, 15.092], [7.371, 1.44, 17.98], [7.689, 7.25, 16.311], [1.95, 9.129, 10.891], [8.81, 1.626, 11.026], [1.277, 1.522, 11.37], [9.979, 7.097, 10.304], [2.338, 2.895, 6.231], [8.124, 1.225, 12.414], [3.53, 6.479, 10.22], [0.644, 6.424, 16.453], [3.351, 7.867, 7.827], [0.69, 3.065, 6.099], [9.98, 10.101, 7.602], [4.397, 5.188, 6.342], [4.88, 10.158, 10.098], [5.882, 9.125, 9.343], [4.132, 6.12, 15.853], [5.934, 4.643, 6.139], [2.359, 10.478, 6.076], [3.961, 5.355, 7.91], [3.424, 9.337, 5.654], [2.252, 0.192, 7.708], [2.692, 1.472, 5.481], [4.458, 0.77, 8.916], [8.807, 7.499, 6.801], [10.143, 7.243, 7.664], [4.354, 6.725, 5.727], [1.226, 8.665, 9.508], [9.179, 4.738, 10.413], [7.825, 2.633, 10.201], [9.003, 0.622, 8.384], [7.481, 0.161, 7.954], [6.823, 6.865, 12.864], [4.075, 4.978, 24.072], [5.225, 3.227, 24.497], [2.243, 8.553, 20.223], [2.662, 5.315, 19.664], [7.567, 3.455, 17.391], [5.705, 5.158, 12.301], [10.475, 3.236, 24.501], [1.5, 10.323, 20.89], [9.377, 7.17, 19.812], [6.86, 10.139, 20.948], [2.783, 3.234, 24.448], [0.506, 5.253, 18.874], [5.545, 4.978, 22.683], [7.832, 4.765, 19.041], [5.69, 3.813, 18.172], [5.544, 8.48, 22.68], [10.471, 10.235, 24.496], [0.817, 4.165, 16.988], [8.029, 10.234, 24.446], [8.071, 8.483, 22.489], [5.546, 1.481, 22.678], [5.428, 3.366, 13.0], [2.78, 10.231, 24.443], [4.499, 6.203, 19.315], [3.691, 5.829, 12.648], [2.824, 1.486, 22.488], [1.579, 3.144, 20.704], [2.822, 8.485, 22.484], [2.686, 4.289, 17.998], [5.222, 10.23, 24.493], [5.22, 6.728, 24.495], [0.983, 2.22, 17.442], [0.198, 7.292, 18.196], [1.41, 10.236, 22.97], [7.355, 1.387, 20.116], [8.073, 4.982, 22.491], [10.471, 6.732, 24.497], [1.964, 4.456, 15.339], [8.028, 6.736, 24.446], [6.705, 6.246, 17.056], [6.664, 3.23, 22.971], [3.326, 2.15, 20.568], [1.413, 3.236, 22.972], [6.72, 8.719, 18.576], [6.802, 6.656, 20.815], [8.075, 1.486, 22.49], [4.037, 9.188, 19.622], [8.032, 3.234, 24.448], [5.92, 4.866, 19.866], [4.073, 8.479, 24.069], [9.323, 8.483, 24.074], [7.876, 9.941, 17.317], [6.659, 6.73, 22.972], [9.326, 4.982, 24.075], [2.779, 6.735, 24.439], [4.078, 1.48, 24.072], [8.757, 10.154, 19.322], [7.317, 2.546, 14.025], [6.661, 10.231, 22.971], [0.294, 8.485, 22.684], [6.739, 3.192, 20.881], [0.899, 9.15, 18.693], [1.584, 6.727, 20.892], [4.126, 3.894, 20.405], [9.327, 1.485, 24.075], [7.762, 8.378, 20.259], [0.296, 1.489, 22.684], [2.824, 4.98, 22.486], [1.408, 6.734, 22.968], [2.9, 0.993, 18.892], [3.58, 1.736, 15.299], [0.294, 4.984, 22.682], [7.596, 4.556, 13.274], [9.43, 4.775, 20.422], [9.757, 0.333, 17.011], [4.743, 7.701, 17.442], [9.194, 2.448, 19.903], [0.223, 0.929, 19.151], [2.302, 0.258, 16.336], [6.487, 4.882, 10.539], [9.338, 4.13, 16.902], [4.07, 1.478, 13.129], [2.143, 2.305, 12.416], [6.603, 3.413, 15.658], [2.052, 7.848, 11.95], [7.088, 9.628, 13.369], [2.346, 7.164, 18.571], [4.686, 10.212, 17.376], [2.232, 6.623, 14.934], [4.242, 3.772, 16.294], [8.976, 2.06, 15.011], [5.167, 1.192, 19.772], [8.914, 7.992, 17.157], [6.704, 8.545, 15.933]]}, "run_times": ["melt and quench of 2 cells with the learned potential PET-MAD, 64 runs (166 atoms): 2,621 to 6,286 s each on 4 vCPUs (AMD EPYC, Intel Xeon).", "r²SCAN relaxation, 128 runs (166 atoms): 142 to 2,035 s each on 16 vCPUs (AMD EPYC, Intel Xeon).", "HSE06 single point, 4 runs (166 atoms): 445 to 639 s each on 16 vCPUs (AMD EPYC)."]}